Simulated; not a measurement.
{"formula": "LaPdIn6", "space_group": "P4/mmm", "property": "orbital make-up of the electronic states", "method": {"name": "r²SCAN, with Löwdin's projections of the states", "program": "our DFT code", "known_error": "In our tests on 61 crystals, our DFT code and VASP agreed within 0.05 eV on a centre and 1 point on a share nine times in ten, but another choice of orbitals often changes a share by 10 to 60% of itself, and typically moves a centre by 0.1 eV, or by 0.3 for an early metal's d and 0.7 for a metal's p."}, "notes": ["Our DFT code projects the states on free atoms' orbitals, made orthogonal by Löwdin's method, and our own script averages over energy, so counts and shares are approximate.", "A shell's centre is the mean energy of the middle 80% of its filled states, over all its element's atoms, and its marks are the means around their 10% and 90% points. Its count includes its share of the bonds, so a formally empty shell has one too.", "Energies are from the Fermi level, and states are counted down to −12 eV, or −17 for La 5d, In 5s and In 5p. A shell may have gaps between its marks, so its centre is a mean and needn't be a level. Weight in a distant band can pull a mark far out, and the centre too.", "Densities of states are of both spins, and are converged to about 5%, except beside narrow peaks and in dips. Those at the Fermi level are averaged over about 0.1 eV, so beside a steep edge they take in its tail.", "The rest of the states lies in shells that aren't named, such as most elements' outer s, or in no orbital, as between the atoms. Most metals' empty p shells aren't projected on, so their neighbours' counts and shares take in part of that weight.", "The d shell of La is wide enough to take in part of the neighbours' states, so its weight in the filled states and at the Fermi level can be too high.", "The f shell of La is empty in the free atom, so its count is mixed in from other states, and its weight in the filled states and at the Fermi level depends much on the projection.", "These states are calculated without spin–orbit coupling, which would split In 5p."], "values": {"filled_shells": {"La 5d": {"electrons_per_atom": 2.0, "centre_eV": -2.16, "lower_mark_eV": -6.4, "upper_mark_eV": -0.4}, "La 4f": {"electrons_per_atom": 0.2, "centre_eV": -1.02, "lower_mark_eV": -3.5, "upper_mark_eV": -0.1}, "Pd 4d": {"electrons_per_atom": 9.3, "centre_eV": -3.54, "lower_mark_eV": -4.8, "upper_mark_eV": -2.3}, "In 5s": {"electrons_per_atom": 1.0, "centre_eV": -6.18, "lower_mark_eV": -9.0, "upper_mark_eV": -2.1}, "In 5p": {"electrons_per_atom": 2.1, "centre_eV": -3.37, "lower_mark_eV": -7.6, "upper_mark_eV": -0.8}}, "states_at_the_fermi_level_per_eV_per_atom": 0.3, "mean_states_per_eV_per_atom_in_ranges_from_the_fermi_level": {"−1.5 to 0 eV": 0.36, "−0.3 to 0 eV": 0.32, "0 to 0.3 eV": 0.28, "0 to 1.5 eV": 1.4}, "shares_at_the_fermi_level_percent": {"In 5p": 49, "La 5d": 17, "In 5s": 17, "La 4f": 8, "Pd 4d": 5, "the rest": 4}, "states_at_the_fermi_level_per_eV_per_atom_of_its_element": {"La 5d": 0.41, "La 4f": 0.19, "Pd 4d": 0.12, "In 5s": 0.069, "In 5p": 0.2}}, "structure": {"cell": {"a": 4.705, "c": 9.108}, "sites": [["La", "1a", 0, 0, 0], ["Pd", "1b", 0, 0, 0.5], ["In", "2h", 0.5, 0.5, 0.1477], ["In", "4i", 0, 0.5, 0.3351]], "relaxed_in": "r²SCAN", "starting_structure": "a calculated one from the Alexandria database"}, "ground_state": {"method": "r²SCAN", "program": "our DFT code", "energy_above_hull_meV_per_atom": 45, "magnetic_order": "none"}, "notes_on_the_results": {"notes": ["Within 1.5 eV of the Fermi level the density of states, per eV and atom and averaged over about 0.1 eV, is highest (4.95) at +1.35 eV. Within 1.5 eV of the Fermi level it is lowest (0.27) at +0.15 eV."]}, "run_times": {"this_property": ["Our DFT code, r²SCAN single point with density of states (8 atoms, 256 k-points, 1,568-point k-mesh for the density of states): 18 s on 16 vCPUs (AMD EPYC)."]}}